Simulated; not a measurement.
{"formula": "HfAuGa", "space_group": "P-6m2", "property": "phonon-limited electrical resistivity", "method": {"name": "Harmonic phonons and their coupling to the electrons by linear response in PBEsol, with spin–orbit coupling, and then the Boltzmann equation, whose result our own script scales to the converged plasma energy", "program": "dft", "known_error": "In our tests on 16 heavy metals it gave 0.6 to 1.3 times the measured resistivities, and typically 0.85 times."}, "notes": ["The mesh of phonons stands for a supercell 13 Å wide. The electrons' smearing of 0.4 eV, with which the phonons were calculated, can hide a weak charge-density wave. For the sums over the Fermi surface, the phonons and their coupling were interpolated onto a much denser mesh.", "The resistivity that is given without an axis is the inverse of the conductivity's mean over directions, the mean free path is a mean too, and the plasma energy a root mean square.", "The wire is a square one along the best of three directions at right angles, whose walls scatter every electron diffusely. Wires in other directions may differ: in our two tests on cubic metals, they gave up to 7% more in NiAl, and about twice as much in ReO₃.", "In our tests on 19 superconductors, which were without spin–orbit coupling, λ in PBEsol missed the value inferred from experiment by a factor of 1.4 on average.", "It's in PBEsol since the DFT code's linear response in r²SCAN doesn't take spin–orbit coupling.", "The remaining notes are on the crystal's structure and ground state.", "A real form can lie above another if it is made at high pressure or temperature. DFT can also misrank two forms, as r²SCAN puts rutile above anatase, and hcp Co above bcc."], "caution": "Some of these results are doubtful; see the notes after them.", "values": {"resistivity_300K_microohm_cm": 48, "resistivity_by_axis_300K_microohm_cm": {"a": 41, "c": 72}, "resistivity_rise_300K_percent_per_K": 0.35, "resistivity_77K_microohm_cm": 9.5, "resistivity_of_8nm_wire_along_best_of_three_axes_300K_microohm_cm": 85, "current_weighted_mean_free_path_300K_nm": 10, "drude_lifetime_300K_fs": 15, "electronic_thermal_conductivity_by_wiedemann_franz_300K_W_per_m_K": 15, "plasma_energy_eV": 2.6, "plasma_energy_by_axis_eV": {"a": 2.8, "c": 2.3}, "root_mean_square_fermi_speed_1e6_m_per_s": 0.37, "states_of_both_spins_at_fermi_level_per_eV_per_atom": 0.34, "electron_phonon_coupling_lambda": 0.3, "transport_electron_phonon_coupling": 0.29, "phonon_energy_below_which_half_of_the_transport_coupling_lies_meV": 11, "phonon_energy_below_which_half_of_the_resistivity_at_77K_lies_meV": 11}, "structure": {"cell": {"a": 4.323, "c": 6.715}, "sites": [["Hf", "1a", 0, 0, 0], ["Hf", "1b", 0, 0, 0.5], ["Au", "2h", "1/3", "2/3", 0.2114], ["Ga", "2i", "2/3", "1/3", 0.2919]], "relaxed_in": "r²SCAN", "starting_structure": "a calculated one from the Materials Project"}, "ground_state": {"method": "r²SCAN", "program": "dft", "energy_above_hull_meV_per_atom": 12, "magnetic_order": "none"}, "notes_on_the_results": {"notes": ["The values aren't for the structure given, but for the one to which it relaxes again in PBEsol without spin–orbit coupling, where its volume is 2.0% smaller.", "The density of states is averaged over much less than 0.1 eV, and a mean over that range differs from it.", "In μΩ cm, the resistivity is 1207 times the transport coupling, λ_tr, over the square of the plasma energy in eV, times 0.98 for how fully 300 K excites the phonons, and times 0.95 for the rest: the current favours the states that scatter least, and the bands change within kT of the Fermi level. The rise with temperature and the value at 77 K are by Ziman's formula, which at 77 K lay 10 to 80% above the full Boltzmann equation in our tests.", "The mean free path isn't scaled to the converged plasma energy, and its convergence with the mesh for the Fermi surface wasn't checked. With an eighth of the points on the mesh for the Fermi surface, the resistivity comes out within 1%, and the wire's differs by 5%. The full mesh's density of states is within 3% of the converged one. The phonons' own mesh wasn't refined. At q = (0.5, 0, 0) and q = (0.5, 0, 0.5) in the reciprocal axes of the cell that is given, where a distortion would double the primitive cell, the phonons are merely interpolated, so an instability there could be missed.", "The remaining notes are on the crystal's structure and ground state.", "The crystal lies 12 meV per atom above another structure of this formula, one from our own calculations in space group P6_3mc."]}, "run_times": {"this_property": ["PBEsol single point, 2 runs (6 atoms): 6 s (108 k-points) and 15 s (1,152 k-points) on 4 vCPUs (AMD EPYC).", "PBEsol relaxation (6 atoms, 486 k-points, 5 steps): 16 s on 4 vCPUs (AMD EPYC).", "PBEsol+SOC DFPT electron–phonon coupling with its ground state, Boltzmann resistivity and Eliashberg equations (6 atoms, 486 k-points, 18-point q-mesh, 9,216-point fine k- and q-mesh): 2.4 h on 60 vCPUs (AMD EPYC).", "Together these used 142 vCPU-hours."]}}